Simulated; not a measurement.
{"material": "A free film of tetragonal (P4₂/nmc) ZrO2 with (100) faces, 8 layers of cations thick, at its crystal's own lattice, with 1 × (O replaced by 2 F) on each face of the cell", "series": ["A free film of tetragonal (P4₂/nmc) ZrO2 with (100) faces, 8 layers of cations thick, at its crystal's own lattice, with both faces ended alike. What changes is the ending.", "A free film of a compound in the phase tetragonal (P4₂/nmc) with (100) faces, 8 layers of cations thick, at its crystal's own lattice, with 1 × (O replaced by 2 F) on each face of the cell. What changes is the compound.", "A free film of ZrO2 with faces that come from the fluorite cube's {110}, 8 layers of cations thick, at its crystal's own lattice, with 1 × (O replaced by 2 F) on each face of the cell. What changes is the phase and its face.", "A free film of tetragonal (P4₂/nmc) ZrO2 with (100) faces, 8 layers of cations thick, at its crystal's own lattice, with n × (O replaced by 2 F) on each face of the cell. What changes is the number n."], "method": "Plane-wave PAW DFT in VASP 6.6.1, with static nuclei and a 600 eV cutoff, on a neutral periodic film of Zr16O30F4 with 14 Å of vacuum and a dipole correction. It was cut from the crystal's r²SCAN+rVV10 structure (indexed on a cell of 3.595, 3.595 and 5.204 Å at 90.0°, 90.0° and 90.0°), with a face of 5.204 × 7.189 Å at 90.0°. Energies are on a 2×1 k-mesh that is shifted off Γ. Levels are on a 2×2 one with Γ, which can miss a band's edge, and so are HSE06's energies, as differences from r²SCAN+rVV10's. One-shot HSE06 is HSE06's energy and levels on r²SCAN+rVV10's orbitals, without self-consistency. There is no vibrational energy, substrate or electrode. The learned potential PET-MAD, with an electrostatic term of ours, relaxed 429 arrangements of a face on 1 cut of the crystal, with the inside held, and then 39 whole films. It also relaxed 11 starts made from the forms that like films take at another thickness or strain, in a smaller cell or in a like compound. With steps from PET-MAD, r²SCAN+rVV10 relaxed 7 structures, and this is the lowest that keeps the phase. The others ended -0.04, +0.09, +0.09, -0.09, +0.10 and +0.10 eV from it. No larger cell was searched, and no other phase unless this film or a like one fell into it. Every atom was free, with no symmetry. The other functionals' values are single points on that structure and on its crystal's. By our own marks, a film keeps its phase if at most a twentieth of its middle layers' bonds break, as few are new, and as vectors they lie within 0.3 Å of the crystal's on average, and keep 40% of the differences between their lengths. A bond that moves by over 1.2 Å counts as broken.", "known_errors": ["We have no measured energy for this sort of ending.", "The crystals' ionisation energies in HSE06, one-shot or self-consistent, against 9 from photoemission on oxides and GaN: 7% off on average (our mark is 10%), and 3 are too large in size; the changes between them are 71% off (mark 50%), and 24 of 27 go the right way. This missed our marks.", "A search with twice the effort, from another seed, found a lower form, by over 0.02 J/m², in 3 of 34 films with an ending or moved ions that keep their phase. The largest gain was 0.09 J/m², or 8% of their mean surface energy.", "The records give the forms so found, but a film with no such start may have missed as much.", "In PBEsol, Quantum ESPRESSO's energies for each area differ from VASP's by 1.1% on average, in 82 of our bare films.", "On average over the 319 of our bare ZrO2 films that had both, one-shot HSE06 differs from self-consistent HSE06 by 0.2% in the energy for each area, +0.05 eV (+0.6%) in the ionisation energy and +0.12 eV (+2.4%) in the gap."], "doubts": ["Some of these results are doubtful; see the notes after them."], "thickness_at_the_crystal's_density_nm": 1.44, "r²SCAN+rVV10_phase": "Of the 96 bonds that its middle has as cut, it has broken 2, and it has made 0 new. As vectors they lie 0.18 Å from the crystal's, and have 96% of the differences between their lengths. The coordination there is 6.5. So it keeps its phase. It is only metastable, as another film that was found lies 0.09 eV a cell (6 meV per cation) lower in r²SCAN+rVV10, at the same lattice. Of the 96 bonds that that one's middle has as cut, it has broken 10, and it has made 0 new. As vectors they lie 0.60 Å from the crystal's, and have 0% of the differences between their lengths. The coordination there is 6.3. So it has left its phase, as it was cut. Of the compound's crystals that we calculated, each turned and strained to fit, the nearest to its middle is non-polar orthorhombic (Pbcn), with the atoms a root-mean-square 0.30 Å off, and the next is monoclinic (P2₁/c), at 0.30 Å. That is no close fit.", "energies": {"about": "The film's energy over that of its crystal and the gases, for the area of its two faces, so it's their mean. The cell takes up 4 HF and gives off 2 H2O, as free molecules at 0 K.", "surface_energy_J_per_m2": {"r²SCAN+rVV10": 0.53, "r²SCAN": 0.309, "PBEsol": 0.303, "LDA": 0.441, "one-shot HSE06": 0.24, "spread_as_percent_of_the_main_value": 55}, "the_compound's_usual_phase": "monoclinic (P2₁/c)", "the_film's_energy_over_that_phase's_crystal_and_the_gases_meV_per_cation": {"r²SCAN+rVV10": 215.6, "r²SCAN": 169.9, "PBEsol": 167.1, "LDA": 183.4, "one-shot HSE06": 166.7}, "its_own_crystal's_part_of_that_meV_per_cation": {"r²SCAN+rVV10": 60.9, "r²SCAN": 79.8, "PBEsol": 78.7, "LDA": 54.7, "one-shot HSE06": 96.6}, "coverage": "2.67 × (O replaced by 2 F) per nm²", "energy_of_the_change_from_the_bare_film_eV": {"for": "each (O replaced by 2 F)", "r²SCAN+rVV10": -2.457, "r²SCAN": -2.342, "PBEsol": -2.08, "LDA": -2.383, "one-shot HSE06": -2.159, "methods_agree_on_the_sign": "yes"}}, "r²SCAN+rVV10_stress": {"about": "The film's stress beyond its crystal's, as the mean of its two faces. It's positive where a face would shrink, and x is along the cell's first axis.", "surface_stress_N_per_m": {"xx": -0.89, "yy": 2.11, "xy": 0.7}}, "levels_eV": {"the_top's_vacuum_over_the_bottom's": {"r²SCAN+rVV10": 0.0, "r²SCAN": 0.0, "PBEsol": 0.0, "LDA": 0.0}, "about_the_edges": "Against the vacuum beside each face. The film's own edges are its last filled and first empty levels, wherever in the film they lie. The crystal's edges are those of the bulk, placed by the mean potential at the middle layers' cations, so they leave out surface states and confinement.", "the_film's_own_edges": {"r²SCAN+rVV10": {"top": {"ionisation_energy": 8.19, "electron_affinity": 3.62}, "bottom": {"ionisation_energy": 8.19, "electron_affinity": 3.61}, "gap": 4.58}, "one-shot HSE06": {"top": {"ionisation_energy": 8.93, "electron_affinity": 3.14}, "bottom": {"ionisation_energy": 8.93, "electron_affinity": 3.13}, "gap": 5.8}}, "the_crystal's_edges": {"r²SCAN+rVV10": {"top": {"ionisation_energy": 8.29, "electron_affinity": 3.7}, "bottom": {"ionisation_energy": 8.28, "electron_affinity": 3.7}, "gap": 4.58}, "one-shot HSE06": {"top": {"ionisation_energy": 9.0, "electron_affinity": 3.22}, "bottom": {"ionisation_energy": 9.0, "electron_affinity": 3.21}, "gap": 5.79}}}, "r²SCAN+rVV10_structure": {"about": "Coordinations are Hoppe's effective ones, with their weighted bond lengths. An anion's charge is Bader's, with its hydrogens'. A face's anions are those down to 1.2 Å under its outer layer of cations.", "space_group_within_0.05_A": "P-1", "its_cut_leaves_two_like_faces": true, "the_crystal": {"coordination": 6.7, "bond_A": 2.156, "bader_charge_e": 2.69, "anions": ["8 O on 4 cations at 2.23 Å, -1.34 e"]}, "layers_of_cations_from_the_top": {"coordination": [5.7, 6.9, 6.5, 6.6, 6.6, 6.4, 6.9, 5.7], "bond_A": [2.083, 2.163, 2.147, 2.154, 2.154, 2.147, 2.163, 2.083], "bader_charge_e": [2.67, 2.69, 2.68, 2.69, 2.69, 2.68, 2.69, 2.67]}, "spacings_between_them_A": [1.488, 2.018, 1.675, 1.916, 1.675, 2.017, 1.489], "their_changes_from_the_crystal's_percent": [-17.2, 12.3, -6.8, 6.6, -6.8, 12.2, -17.2], "each_face's_anions_and_any_foreign_ones_inside": {"top": ["1 F on 1 cation at 1.91 Å, -0.70 e", "1 F on 2 cations at 2.22 Å, -0.79 e", "3 O on 3 cations at 2.11 Å, -1.30 e"], "bottom": ["1 F on 1 cation at 1.91 Å, -0.70 e", "1 F on 2 cations at 2.22 Å, -0.79 e", "3 O on 3 cations at 2.11 Å, -1.30 e"]}, "cell_A": [[5.204, 0.0, 0.0], [0.0, 7.189, 0.0], [0.0, 0.0, 30.2]], "fractional_positions": {"F": "0.0142 0.2781 0.7689; 0.7331 0.5644 0.7114; 0.7764 0.6872 0.2887; 0.4961 0.9734 0.2311", "O": "0.2986 0.9842 0.7116; 0.8183 0.9879 0.7084; 0.2339 0.4962 0.7021; 0.8226 0.2721 0.6547; 0.3315 0.2313 0.6487; 0.3357 0.7604 0.6465; 0.8330 0.7475 0.6455; 0.2249 0.4956 0.5930; 0.7037 0.0190 0.5920; 0.7206 0.4930 0.5890; 0.1945 0.0013 0.5828; 0.3151 0.7435 0.5309; 0.8070 0.7546 0.5299; 0.8096 0.2485 0.5293; 0.3052 0.2568 0.5290; 0.2034 0.9954 0.4710; 0.6990 0.0031 0.4707; 0.7018 0.4971 0.4701; 0.1935 0.5087 0.4691; 0.3147 0.2508 0.4172; 0.7882 0.7587 0.4110; 0.8058 0.2321 0.4080; 0.2838 0.7565 0.4070; 0.6757 0.5038 0.3545; 0.1731 0.4916 0.3535; 0.1780 0.0206 0.3513; 0.6868 0.9799 0.3453; 0.2756 0.7557 0.2979; 0.6911 0.2640 0.2915; 0.2108 0.2676 0.2884", "Zr": "0.0756 0.2210 0.7078; 0.0663 0.7530 0.6987; 0.5695 0.9986 0.6576; 0.5203 0.4920 0.6504; 0.0075 0.2493 0.5888; 0.0276 0.7467 0.5856; 0.5059 0.0048 0.5324; 0.5145 0.4961 0.5310; 0.9942 0.7562 0.4690; 0.0028 0.2474 0.4676; 0.4810 0.5056 0.4144; 0.5014 0.0029 0.4112; 0.9890 0.7600 0.3496; 0.9395 0.2532 0.3424; 0.4428 0.4988 0.3013; 0.4340 0.0308 0.2921"}}, "notes_on_the_results": {"doubts": ["No barrier towards the lower film was calculated, so this one may only rest on a shoulder on the way there.", "The bare film leaves this phase, so the energy of the change from it includes that, and is only rough. "]}, "run_times": ["a crystal's r²SCAN+rVV10 relaxation in VASP, with steps from PET-MAD, 10 runs (12 to 24 atoms): 274 to 1,537 s each on 16 vCPUs (AMD EPYC, Intel Xeon).", "a search of the faces with the learned potential PET-MAD, 5 runs (48 to 50 atoms): 160 to 466 s each on 16 vCPUs (AMD EPYC, Intel Xeon).", "a film's r²SCAN+rVV10 relaxation in VASP, with steps from PET-MAD, 16 runs (48 to 50 atoms): 285 to 2,186 s each on 16 vCPUs (AMD EPYC, Intel Xeon).", "relaxations with the learned potential PET-MAD, 4 runs (48 to 50 atoms): 54 to 156 s each on 8 vCPUs (AMD EPYC, Intel Xeon).", "a film's single points in VASP, in r²SCAN+rVV10, r²SCAN, PBEsol and the LDA, with Bader's charges by critic2, 2 runs (48 to 50 atoms): 654 to 2,003 s each on 16 vCPUs (AMD EPYC).", "a film's one-shot HSE06 single point in VASP, after one in r²SCAN+rVV10, 2 runs (48 to 50 atoms): 587 to 1,469 s each on 16 vCPUs (AMD EPYC, Intel Xeon).", "a crystal's single points in VASP, in r²SCAN+rVV10, r²SCAN, PBEsol and the LDA, with Bader's charges by critic2 (12 atoms): 193 s on 8 vCPUs (AMD EPYC).", "a crystal's one-shot HSE06 single point in VASP, after one in r²SCAN+rVV10, 3 runs (12 atoms): 183 to 250 s each on 8 vCPUs (AMD EPYC).", "a crystal's single points in VASP, in r²SCAN+rVV10, r²SCAN, PBEsol and the LDA, with Bader's charges by critic2, 2 runs (12 atoms): 155 to 179 s each on 16 vCPUs (AMD EPYC).", "a film's HSE06 single point in VASP, after one in r²SCAN+rVV10 (48 atoms): 3,158 s on 32 vCPUs (AMD EPYC).", "a crystal's HSE06 single point in VASP, after one in r²SCAN+rVV10 (12 atoms): 925 s on 32 vCPUs (AMD EPYC).", "a crystal's r²SCAN+rVV10 relaxation in VASP, with steps from PET-MAD, 2 runs (12 atoms): 330 to 446 s each on 8 vCPUs (Intel Xeon).", "a molecule's r²SCAN+rVV10 relaxation in VASP, and its single points in the other functionals, 2 runs (2 to 3 atoms): 457 to 496 s each on 16 vCPUs (AMD EPYC)."]}